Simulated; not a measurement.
{"formula": "C10H11AuIN3", "space_group": "P-1", "property": "relaxed structure and formation energy", "method": {"name": "r²SCAN+rVV10", "program": "dft", "known_error": "On molecular and organic crystals with hydrogen in our tests, none with a Hubbard U, it put 14 formation energies 0.1 eV per atom below their measured enthalpies, and made volumes 5% too small, on average. Its competing phases and elements may have used any of our builds. Put on one zero, their energies agreed within 0.13 meV per atom in nine of ten, but about one magnetic run in fifty ended in another state."}, "notes": ["The values with spin–orbit coupling rest on a further run, with no atom moved. All the others leave it out.", "The hull is built from a list of measured and predicted phases of these elements, in the same method. Most of those were relaxed by a learned potential and then loosely by DFT, which in a few left the potential's cell as it was.", "In our tests the cohesive energies of 22 transition metals missed by 0.4 eV per atom on average, and a compound carries its elements' errors in proportion.", "The formation energy leaves out zero-point energy, which matters with so much hydrogen.", "An organic compound can lie far above the hull and still keep, since its bonds change only over high barriers.", "The groups are judged by their atoms' distances, and leave out bonds to metals.", "A label such as Au1 counts that element's sites, in the structure's order.", "The formation energy is relative to fcc Au, graphite, N₂ molecules, H₂ molecules and solid I₂.", "Our list of phases has no other structure of this formula, so none was compared.", "In our tests on compounds of Rh, Ir, Pd, Pt or Au with oxygen or a halogen, the gap in r²SCAN+rVV10 was typically 30 to 50% narrower than HSE06's, which may itself be too wide.", "With spin–orbit coupling a gap in r²SCAN+rVV10 is usually too narrow, so it needn't be nearer the real one than the gap without."], "values": {"formation_energy_eV_per_atom": -0.013, "energy_above_hull_meV_per_atom": 226, "cohesive_energy_eV_per_atom": 4.72, "band_gap_eV": 2.62, "gap_is_direct": true, "least_direct_gap_eV": 2.62, "density_g_per_cm3": 2.9, "volume_Å3_per_atom": 10.96, "magnetic_order": "none", "formation_energy_with_spin_orbit_eV_per_atom": -0.011, "band_gap_with_spin_orbit_eV": 2.45, "least_direct_gap_with_spin_orbit_eV": 2.45, "covalent_groups_of_non_metals_per_formula_unit": {"C10H11N3": 1}, "dimensions_of_bonding": 1, "is_polar": false, "nearest_neighbours_Å": {"C–H": 1.08, "C–N": 1.3, "C–C": 1.39, "Au–C": 2.02, "Au–I": 2.58}, "neighbours": {"Au1": "2 C at 2.02 Å (180° apart) and 2 Au at 3.20 Å", "Au2": "2 I at 2.58 Å (180° apart) and 2 Au at 3.20 Å", "C1, C2, C6, C7 and C9": "1 H at 1.08 to 1.09 Å and 2 C at 1.39 to 1.40 Å (C–C–C 120 to 121°)", "C3": "3 H at 1.09 Å and 1 N at 1.44 Å", "C4": "2 N at 1.34 and 1.36 Å (103° apart) and 1 Au at 2.02 Å", "C5": "3 C (1 at 1.39, 1 at 1.40 and 1 at 1.50 Å)", "C8": "2 H at 1.09 Å (108° apart), 1 N at 1.47 Å and 1 C at 1.50 Å (N–C–C 113°)", "C10": "1 H at 1.08 Å and 2 N at 1.30 and 1.36 Å (N–C–N 111°)", "N1": "2 C at 1.34 and 1.44 Å and 1 N at 1.37 Å", "N2": "3 C (2 at 1.36 and 1 at 1.47 Å)", "N3": "1 C at 1.30 Å and 1 N at 1.37 Å (C–N–N 103°)", "H1, H2, H3, H4, H5, H6, H7, H8, H9, H10 and H11": "1 C at 1.08 to 1.09 Å", "I": "1 Au at 2.58 Å"}, "lowest_mixture_of_other_formulas": [{"formula": "C", "share_of_atoms": 0.375}, {"formula": "NH3", "space_group": "P2_13", "share_of_atoms": 0.308, "formation_energy_eV_per_atom": -0.365, "structure_is_from": "the Materials Project"}, {"formula": "NH4I", "space_group": "P4/nmm", "share_of_atoms": 0.231, "formation_energy_eV_per_atom": -0.499, "structure_is_from": "the Materials Project"}, {"formula": "CH4", "space_group": "I-43m", "share_of_atoms": 0.048, "formation_energy_eV_per_atom": -0.258, "structure_is_from": "the Materials Project"}, {"formula": "Au", "share_of_atoms": 0.038}], "energy_above_that_mixture_meV_per_atom": 226}, "structure": {"cell": {"a": 6.399, "b": 8.626, "c": 11.606, "alpha": 68.6, "beta": 86.08, "gamma": 73.08}, "sites": [["Au", "1a", 0, 0, 0], ["Au", "1d", 0.5, 0, 0], ["C", "2i", 0.0368, 0.28, 0.514], ["C", "2i", 0.0922, 0.1452, 0.361], ["C", "2i", 0.1024, 0.5811, 0.2149], ["C", "2i", 0.1231, 0.7595, 0.993], ["C", "2i", 0.1313, 0.7918, 0.6703], ["C", "2i", 0.1751, 0.1796, 0.4536], ["C", "2i", 0.1857, 0.6563, 0.5172], ["C", "2i", 0.2214, 0.8307, 0.7697], ["C", "2i", 0.2695, 0.6937, 0.6082], ["C", "2i", 0.2671, 0.5345, 0.9355], ["N", "2i", 0.1518, 0.6071, 0.0871], ["N", "2i", 0.1983, 0.7115, 0.8949], ["N", "2i", 0.2403, 0.466, 0.0538], ["H", "2i", -0.0221, 0.513, 0.2432], ["H", "2i", 0.0442, 0.7082, 0.2228], ["H", "2i", 0.1038, 0.3073, 0.5854], ["H", "2i", 0.1354, 0.961, 0.7678], ["H", "2i", 0.2, 0.0675, 0.3135], ["H", "2i", 0.2505, 0.505, 0.2728], ["H", "2i", 0.2943, 0.5785, 0.4702], ["H", "2i", 0.3484, 0.1283, 0.4794], ["H", "2i", 0.3362, 0.4602, 0.8773], ["H", "2i", 0.395, 0.8221, 0.7587], ["H", "2i", 0.4437, 0.6463, 0.6311], ["I", "2i", 0.4923, 0.1858, 0.7682]], "relaxed_in": "r²SCAN+rVV10", "before_relaxation": {"source": "a measured one from the Crystallography Open Database", "space_group": "P-1", "cell": {"a": 6.632, "b": 8.731, "c": 11.78, "alpha": 69.5, "beta": 87.69, "gamma": 72.12}, "sites": [["Au", "1a", 0, 0, 0], ["Au", "1d", 0.5, 0, 0], ["C", "2i", 0.0275, 0.2773, 0.5121], ["C", "2i", 0.0908, 0.1463, 0.3624], ["C", "2i", 0.1099, 0.5865, 0.2096], ["C", "2i", 0.1224, 0.7621, 0.9909], ["C", "2i", 0.1237, 0.7932, 0.673], ["C", "2i", 0.1647, 0.1827, 0.456], ["C", "2i", 0.1836, 0.6629, 0.5219], ["C", "2i", 0.2069, 0.8336, 0.7722], ["C", "2i", 0.2591, 0.6981, 0.6137], ["C", "2i", 0.2618, 0.5393, 0.9354], ["N", "2i", 0.1533, 0.6117, 0.0836], ["N", "2i", 0.1904, 0.7163, 0.8947], ["N", "2i", 0.2407, 0.4719, 0.0488], ["H", "2i", 0.0027, 0.5288, 0.2318], ["H", "2i", 0.0589, 0.6973, 0.2197], ["H", "2i", 0.0782, 0.302, 0.5749], ["H", "2i", 0.1274, 0.9519, 0.7651], ["H", "2i", 0.1869, 0.0807, 0.3233], ["H", "2i", 0.2393, 0.5164, 0.2614], ["H", "2i", 0.2785, 0.5972, 0.4824], ["H", "2i", 0.3106, 0.1412, 0.4802], ["H", "2i", 0.3195, 0.4753, 0.8855], ["H", "2i", 0.3563, 0.827, 0.7614], ["H", "2i", 0.4056, 0.6564, 0.6363], ["I", "2i", 0.4881, 0.1768, 0.7739]]}}, "measured": ["Measured at 223 K: a = 6.632 Å, b = 8.731 Å, c = 11.780 Å, α = 69.50°, β = 87.69° and γ = 72.12° (Guo et al., Dalton transactions, 2015; COD 7033736). The relaxed volume is 6.0% smaller. In the measured cell, the relaxed fractional coordinates put every atom but H within 0.11 Å of its measured place, and every H within 0.26 Å. A measured place of H is often rough, above all where it was found with X-rays, which hardly see H and put it too near the atom that it is bonded to."], "notes_on_the_results": {"notes": ["DFT reaches this structure both by itself and after a learned potential has taken the relaxation's first steps. No distortion of lower symmetry was looked for, except any that an order of spins or orbitals brings, so the crystal may be unstable against one.", "Its volume ends 6% smaller than in the measured structure from which it began. The calculation leaves out thermal and zero-point expansion.", "The strongest bonds, judged by their lengths, form chains, and the shortest contact between those is H–H at 2.13 Å. Between atoms other than H it is C–N at 3.16 Å.", "No moments survive from a start with parallel spins.", "The band gap is direct, at the zone-boundary point k = (0, 0.5, 0). Here k is in the reciprocal axes of the conventional cell."]}, "run_times": {"relaxation_and_ground_state": ["The learned potential PET-MAD, first guess at the structure, which DFT may not use (52 atoms): 32 s on 4 vCPUs (Intel Xeon).", "r²SCAN+rVV10 single point, 3 runs (52 atoms): from 4 s (12 k-points) to 19 s (18 k-points, spin-polarised) on 16 vCPUs (AMD EPYC), summing to 38 s.", "r²SCAN+rVV10 relaxation, 4 runs (52 atoms): from 11 s (12 k-points, 6 steps) to 41 s (18 k-points, 15 steps) on 16 vCPUs (AMD EPYC), summing to 1.7 min.", "r²SCAN+rVV10 single point with band energies, 3 runs (52 atoms, 24 k-points): from 10 s (bands at 15 k-points) to 25 s (bands at 109 k-points) on 16 vCPUs (AMD EPYC), summing to 50 s.", "r²SCAN+rVV10+SOC single point with band energies, 2 runs (52 atoms, 12 k-points): 26 s (bands at 11 k-points) and 27 s (with a search for the band edges over many further k-points) on 16 vCPUs (AMD EPYC).", "Together these used 67 vCPU-minutes."]}}